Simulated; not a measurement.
{"formula": "Rb2YbCdAs2", "space_group": "P-4m2", "property": "band gap", "method": {"name": "HSE06, without phonons or spin–orbit coupling, but for the values that name the coupling", "program": "dft", "known_error": "In our tests on two compounds of divalent ytterbium, HSE06's gap without spin–orbit coupling was 0.3 and 0.85 eV narrower than the measured one."}, "notes": ["The change that spin–orbit coupling makes to the gap is from HSE06 made self-consistent with it.", "HSE06 puts ytterbium's filled 4f levels too high, so a gap that starts from them is too narrow, and far too narrow with the coupling.", "The remaining notes are on the crystal's structure and ground state.", "r²SCAN binds trivalent Yb too weakly, by about 0.6 eV for each Yb atom beyond its usual error, and divalent YbCl₂ by 0.4, in our tests against measurement.", "r²SCAN puts ytterbium's filled 4f states too high, so the real gap may be much wider than r²SCAN's."], "values": {"band_gap_eV": 0.99, "gap_type": "indirect, but nearly direct", "valence_top_at": "Z", "conduction_bottom_at": "Γ", "least_direct_gap_eV": 1.0, "least_direct_gap_at": "Γ", "band_gap_with_spin_orbit_eV": 0.55, "gap_type_with_spin_orbit": "indirect", "least_direct_gap_with_spin_orbit_eV": 0.6}, "structure": {"cell": {"a": 4.741, "c": 8.159}, "sites": [["Rb", "2g", 0, 0.5, 0.3614], ["Yb", "1a", 0, 0, 0], ["Cd", "1b", 0.5, 0.5, 0], ["As", "2g", 0, 0.5, 0.8064]], "relaxed_in": "r²SCAN+rVV10", "starting_structure": "a calculated one from the Open Quantum Materials Database"}, "ground_state": {"method": "r²SCAN+rVV10", "program": "dft", "energy_above_hull_meV_per_atom": 0, "band_gap_eV": 0.14, "band_gap_with_spin_orbit_eV": 0.0, "magnetic_order": "none"}, "notes_on_the_results": {"notes": ["The remaining notes are on the crystal's structure and ground state.", "Spin–orbit coupling takes the ground state's density of states at the Fermi level from 0.00 to 1.48 per eV per atom."]}, "run_times": {"this_property": ["HSE06 single point with band energies (6 atoms, 108 k-points, bands at 3 k-points): 2.3 min on 16 vCPUs (Intel Xeon).", "HSE06+SOC single point with band energies, 2 runs (6 atoms, 108 k-points): 8.5 min (bands at 1 k-point) and 12 min (bands at 3 k-points) on 16 vCPUs (Intel Xeon).", "Together these used 6.2 vCPU-hours."]}}